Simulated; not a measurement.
{"formula": "PtAuZn4", "space_group": "C2/m", "property": "electric field gradients and quadrupole couplings", "method": {"name": "r²SCAN", "program": "dft", "known_error": "These runs use's own PAW data, which differ from the ground state's."}, "notes": ["The gradients are for atoms at rest. Vzz is the tensor's principal value of largest size. A coupling is the size of eQVzz/h, for the isotope's tabulated quadrupole moment Q (Stone, IAEA, INDC(NDS)-0833, 2021). A site's number counts its element's sites in the structure's order.", "Spin–orbit coupling is left out, which can move the gradients at and beside Pt and Au. In our tests it moved some heavy elements' by next to nothing, and Bi's in Bi₂Se₃ by over half.", "We haven't compared a gradient at Pt with measurement, so the known error doesn't cover it."], "caution": "Some of these results are doubtful; see the notes after them.", "structure": {"cell": {"a": 9.019, "b": 2.907, "c": 7.312, "beta": 113.86}, "sites": [["Pt", "2a", 0, 0, 0], ["Au", "2c", 0, 0, 0.5], ["Zn", "4i", 0.3321, 0, 0.6741], ["Zn", "4i", 0.3337, 0, 0.1591]], "relaxed_in": "r²SCAN", "starting_structure": "a calculated one from the Alexandria database"}, "values": {"sites": {"Pt": {"Vzz_1e21_V_per_m2": 8.73, "asymmetry": 0.1}, "Au": {"Vzz_1e21_V_per_m2": 11.0, "asymmetry": 0.64, "Vzz_axis": "along c", "isotope": "197Au", "quadrupole_coupling_size_MHz": 145, "highest_NQR_line_MHz": 77.3}, "Zn1": {"Vzz_1e21_V_per_m2": -2.49, "asymmetry": 0.02, "isotope": "67Zn", "quadrupole_coupling_size_MHz": 7.36, "highest_NQR_line_MHz": 2.21}, "Zn2": {"Vzz_1e21_V_per_m2": -3.1, "asymmetry": 0.16, "isotope": "67Zn", "quadrupole_coupling_size_MHz": 9.14, "highest_NQR_line_MHz": 2.73}}}, "ground_state": {"method": "r²SCAN", "program": "dft", "energy_above_hull_meV_per_atom": 55, "magnetic_order": "none"}, "notes_on_the_results": {"notes": ["By Löwdin's projections in the DFT code, Au's d orbitals hold 9.77 electrons, and dxy + dx²−y² − (dxz + dyz)/2 − dz² is −0.01, with z along the axis of Vzz. These counts move charge from anions to cations, so they compare only between sites with like neighbours, and to about 0.03 electron. A positive imbalance makes Vzz more positive, but uneven p orbitals, which aren't counted, often outweigh it.", "The gradient at Pt is what is left of large parts that cancel.", "The gradient at Au is less sure than the known error says. Those of linear gold(I) were 11 to 38% too small, and those of square-planar gold(III) up to 1.9 mm/s off, most of all where the measured one is near zero.", "At Pt, Zn1 and Zn2, a coarser mesh of k-points may change the gradient by up to a quarter, or by 0.04 × 10²¹ V/m² where it is small."]}, "run_times": {"this_property": ["r²SCAN single point with electric field gradients (6 atoms, 4,500 k-points): 84 s on 4 vCPUs (Intel Xeon).", "r²SCAN single point with electric field gradients on a coarser k-mesh as a check (6 atoms, 2,100 k-points): 67 s on 4 vCPUs (Intel Xeon).", "r²SCAN single point (6 atoms, 972 k-points): 36 s on 4 vCPUs (AMD EPYC).", "Together these used 12 vCPU-minutes."]}}